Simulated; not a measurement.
{"formula": "LiUO2(PO4)·4H2O", "space_group": "P4/n", "property": "refractive index and optical absorption", "method": {"name": "r²SCAN+rVV10 by independent particles, moved to HSE06's gap, without excitons, local fields, phonons or spin–orbit coupling", "program": "dft", "known_error": "In our tests on 54 crystals with direct gaps over 1.2 eV, it missed the refractive index measured below the gap by 3% on average, while Abbe numbers were about a quarter too high, and absorption near the edge was often only half the measured."}, "notes": ["Local fields would lower the index and the absorption most for light polarised perpendicular to its layers. In our tests on four layered semiconductors, that index less the one within the layers was 0.2 to 0.6 too high, so a large birefringence may be half the real one, and a small one many times too small or of the wrong sign. With an empty 5f shell, the real absorption can begin far under HSE06's gap. UO₃'s begins about 1 eV under it (Wei et al., Chem. Sci. 16, 6744, 2025), and uranyl salts absorb from 2.5 eV (Skrodzki et al., Sci. Rep. 8, 11629, 2018), though our HSE06 gives UO₂F₂ a gap of 5.0 eV. If p, d or f levels of uranium form a band edge, spin–orbit coupling mixes them, which can brighten a weak or forbidden transition, though not one that parity forbids, and can shrink the spread between polarisations. r²SCAN+rVV10 misplaces the f levels of uranium, so the transitions from or to them are unreliable.", "The onsets share the error of HSE06's gap.", "The remaining notes are on the crystal's structure and ground state.", "Where empty 5f levels set the gap, that in r²SCAN+rVV10 can be far narrower than a hybrid functional's, and we haven't tested it against measurement.", "With spin–orbit coupling a gap in r²SCAN+rVV10 is usually too narrow, so it needn't be nearer the real one than the gap without."], "caution": "Some of these results are doubtful; see the notes after them.", "values": {"refractive_index_at_long_wavelengths": 1.6, "electronic_permittivity": 2.56, "refractive_index_at_589_nm": 1.62, "refractive_index_at_589_nm_by_polarisation": {"across c": 1.59, "along c": 1.68}, "birefringence_at_long_wavelengths": 0.09, "birefringence_at_589_nm": 0.088, "abbe_number": 50, "onset_of_direct_absorption_at_1_per_μm_eV": 5.08, "onset_above_band_gap_eV": 0.22, "onset_of_direct_absorption_at_10_per_μm_eV": 5.25, "direct_absorption_at_589_nm_per_μm": 0, "efficiency_of_an_ideal_solar_cell_0.5_μm_thick_by_direct_absorption_percent": 0.0}, "structure": {"origin_choice": 2, "cell": {"a": 6.874, "c": 8.987}, "sites": [["Li", "2a", 0.25, 0.75, 0], ["U", "2c", 0.25, 0.25, 0.3989], ["H", "8g", 0.0807, 0.1058, 0.8838], ["H", "8g", 0.0761, 0.8348, 0.2293], ["P", "2b", 0.25, 0.75, 0.5], ["O", "2c", 0.25, 0.25, 0.2003], ["O", "2c", 0.25, 0.25, 0.5973], ["O", "8g", 0.0308, 0.8063, 0.1284], ["O", "8g", 0.0798, 0.6924, 0.6021]], "relaxed_in": "r²SCAN+rVV10", "starting_structure": "a measured one from the Crystallography Open Database"}, "ground_state": {"method": "r²SCAN+rVV10", "program": "dft", "energy_above_hull_meV_per_atom": 0, "magnetic_order": "none"}, "notes_on_the_results": {"notes": ["Every transition is moved up by 1.97 eV, which makes the least direct gap 4.86 eV, as in HSE06. That is also its band gap.", "The transition across r²SCAN+rVV10's least direct gap, at M, is forbidden or nearly so: its Kane energy 2|p|²/m is under 0.01 eV. No transition at that point up to 3.0 eV higher has a mean Kane energy of 1 eV.", "Some polarisation reaches 1 per μm at 5.07 eV, and at 5.20 eV all of them do, a spread of 0.13 eV. By axis, it is first reached at 5.07 eV across c and 5.20 eV along c.", "Up to 12 eV, the mean ε₂, smoothed, has peaks of 1.4 at 5.8 eV, 0.80 at 7.8 eV, 1.4 at 9.1 eV and 2.1 at 9.7 eV.", "Spin–orbit coupling, which is left out, narrows the least direct gap by 0.31 eV, and may move the onsets by as much.", "A uranyl group also absorbs light from about 2.5 eV (Skrodzki et al., 2018, Sci. Rep. 8, 11629), by an excitation within the group, which a band gap leaves out."]}, "run_times": {"this_property": ["HSE06 single point (42 atoms, 32 k-points): 1.8 min on 16 vCPUs (AMD EPYC).", "r²SCAN+rVV10 single point with independent-particle optics, 2 runs (42 atoms, 36 k-points): 16 s (1 k-point for the optics, 84 empty bands) and 2.5 min (127 empty bands) on 16 vCPUs (AMD EPYC).", "Together these used 73 vCPU-minutes."]}}